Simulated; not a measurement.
{"property": "cleavage", "host": "TaN", "host_structure": "ε-phase", "plane": "(1 1 -2 0)", "series": ["The cleavage of ε-phase TaN", "The cleavage of ε-phase crystals on (1 1 -2 0)"], "definition": "The work of separation is the energy to part the crystal at a cut, per unit area, and so is the sum of the two new faces' energies. The rigid one moves the two sides apart with no atom relaxed, and the traction is its slope with the opening. The cut is the one with the lowest relaxed work that was found in the plane's own cell, and the lowest work also counts any wider cell that was searched. Griffith's toughness is the stress intensity at which a sharp mode-I crack on this plane releases the lowest work, by anisotropic elasticity in plane strain. It is given as a range over the directions of the crack's front. It leaves out lattice trapping and plastic flow, so a ductile metal's real toughness is far higher. The z axis is the plane's normal, so a slab's upper face is (1 1 -2 0).", "method": "r²SCAN in VASP 6.6.1 (a patched build), on 36 atoms that are 15.6 Å thick, in a cell of 2.91 × 9.01 Å, with about 12.5 Å of vacuum once they're apart. The learned potential PET-MAD ranked 21 cuts of the plane's own cell, and searched the lowest for other forms, in 210 relaxations from shakes and bursts of heat. No wider cell was searched. r²SCAN then relaxed the starts that are listed, and every value and structure here is DFT's. No atom was added or removed, and a reconstruction of a longer period would be missed. Forms in which N or O pairs as in a molecule were left out, where there was any other. Proposed forms in which a layer peels off were left out, since in a metastable crystal they begin another phase. So were clean faces on which the search's heat or hard shakes had put an atom on another element's site, or sunk one metal below another, which takes diffusion. The slab's middle, with 12 of its atoms, was held as in the crystal. The rest was relaxed on 20 k-points, and the energy is on 64 k-points, with Methfessel–Paxton smearing of 0.2 eV and, where its faces differ, a dipole correction. A relaxation had that only if the slab has a gap and its two vacuum levels differ by over 1 eV. The closed cell has the same points in the plane, and its cut was opened by lengthening its third vector, with fewer points along that as it opens, which can move the curve's tail by up to 3% of the work. All values are from plane waves to 600 eV and the PAW datasets Ta_sv_GW and N_GW_new. Stresses were corrected for the basis's Pulay stress. Moments, parallel on each face, were tried on any d elements among the atoms that lose bonds, and then also on any C or N that loses about three or more. A magnetic state is given if it's over 4 meV lower, so where moments are just setting in, a traction can be too high by a few per cent of the peak. PBEsol, RPBE and r²SCAN+rVV10 repeated the key energies, and the traction at r²SCAN's peak, as single points on its structures, strained to their own lattices, but for r²SCAN+rVV10, which is on r²SCAN's. The other functionals had the starting moments of r²SCAN's magnetic states, and tried no others. Bader's charges are from critic2. Neighbours are listed out to 2.49 Å, or to 1.22 times the nearest one's distance if that is more, and gaps are those on the k-mesh. There is no spin–orbit coupling, zero-point motion or temperature.", "known_errors": "The main method missed its check against published measurements, most of them taken from abstracts or at second hand: Griffith's toughness was off by 64% (1.3 MPa√m) at the median of 12 measured planes of metallic crystals, and too low in 9, as plastic flow adds to the real one, and the order was right in 60% of the pairs whose measurements differ by over 30%. The plane of lowest toughness was one that is seen to cleave most readily in 36 of 47 crystals. In a sample of planes, a finer k-mesh or a thicker slab moved the work by under 1%, but by 3% where a face reconstructs deeply. Single points in a second code, our DFT code, on the same structures gave most works within 2%, and all within about 4%. With dispersion a slab still attracts its images: twice the vacuum raised such functionals' works by up to 0.013 J/m², which is 3% of a layered crystal's. A harder search of the wider cells was then added wherever a wider form competes, except in metallic elements, but such a plane may have a still lower one. The traction is that of the cut of the lowest rigid work, and on the learned potential another cut's peak is over 10% lower in 4% of planes.", "doubts": ["Some of these results are doubtful; see the notes after them."], "rigid_work_of_separation_J_per_m2": {"r2SCAN": 6.51, "PBEsol": 6.6, "RPBE": 5.45, "r2SCAN+rVV10": 7.18}, "relaxed_work_of_separation_J_per_m2": {"r2SCAN": 4.95, "PBEsol": 5.01, "RPBE": 3.89, "r2SCAN+rVV10": 5.67}, "agreement_on_the_lowest_work": "The methods span 1.78 J/m², or 36% of their mean size.", "peak_traction_GPa": {"r2SCAN": 56.2, "PBEsol": 56.8, "RPBE": 49.3, "r2SCAN+rVV10": 58.1}, "agreement_on_the_traction": "The methods span 8.8 GPa, or 16% of their mean size.", "opening_at_the_peak_r2SCAN_ang": 0.5, "Griffith_toughness_r2SCAN_MPa_sqrt_m": [1.54, 1.62], "stiffness_along_the_normal_r2SCAN_GPa": 564, "cut": {"bonds_broken_in_the_cell": "1 Ta–N of 2.04 Å, 4 Ta–N of 2.16 Å", "outermost_atoms": "2 N on the upper face and 3 Ta on the lower", "gap_between_its_atomic_planes_ang": 1.58, "bonds_broken_per_nm2": 19.1, "rigid_work_per_broken_bond_r2SCAN_eV": 2.13}, "perfect_crystal_r2SCAN": {"space_group": "P-62m (189)", "conventional_cell_to_which_the_indices_refer": {"a_ang": 5.201, "c_ang": 2.909, "gamma": 120.0}, "atoms": [{"element": "Ta", "neighbours_ang": "3 N at 2.041", "bader_charge_e": 1.28}, {"element": "Ta", "neighbours_ang": "6 N at 2.164", "bader_charge_e": 1.89}, {"element": "N", "neighbours_ang": "1 Ta at 2.041, 4 Ta at 2.164", "bader_charge_e": -1.69}]}, "rigid_opening_r2SCAN": {"columns": ["opening_ang", "energy_J_per_m2", "traction_GPa", "largest_moment_muB"], "rows": ["0 | 0.0 | -0.09 | –", "0.15 | 0.274 | 33.3 | –", "0.3 | 0.915 | 50.0 | –", "0.45 | 1.72 | 55.9 | –", "0.5 | 2.001 | 56.2 | –", "0.6 | 2.56 | 55.1 | –", "0.8 | 3.601 | 48.1 | –", "1.05 | 4.638 | 34.7 | 0.15", "1.4 | 5.566 | 18.4 | 0.37", "1.9 | 6.087 | 5.95 | 0.52", "2.6 | 6.329 | 1.95 | 0.5", "3.6 | 6.436 | 0.58 | 0.49", "apart | 6.51 | – | 0.45"]}, "starts_on_the_coarser_mesh_r2SCAN": [{"start": "the rigid cut", "cut": {"bonds_broken_in_the_cell": "8 Ta–N of 2.16 Å", "outermost_atoms": "2 N on the upper face and 1 N on the lower", "shape": "the sides interlock by 0.46 Å"}, "work_J_per_m2": 8.27}, {"start": "the rigid cut", "work_J_per_m2": 5.81}, {"start": "the rigid cut", "cut": {"bonds_broken_in_the_cell": "2 Ta–N of 2.04 Å, 4 Ta–N of 2.16 Å", "outermost_atoms": "1 N on both faces", "shape": "it shares one atomic plane's atoms between the sides"}, "work_J_per_m2": 6.29}, {"start": "the potential's lowest", "cut": {"bonds_broken_in_the_cell": "8 Ta–N of 2.16 Å", "outermost_atoms": "2 N on the upper face and 1 N on the lower", "shape": "the sides interlock by 0.46 Å"}, "work_J_per_m2": 5.82}, {"start": "the potential's lowest", "work_J_per_m2": 4.95, "ended": "as the one given"}, {"start": "the potential's lowest", "cut": {"bonds_broken_in_the_cell": "2 Ta–N of 2.04 Å, 4 Ta–N of 2.16 Å", "outermost_atoms": "1 N on both faces", "shape": "it shares one atomic plane's atoms between the sides"}, "work_J_per_m2": 6.19}, {"start": "a shake of the best", "work_J_per_m2": 4.95}], "relaxed_slab_r2SCAN": {"work_function_eV": {"upper_face": 5.08, "lower_face": 3.87}, "outermost_atoms_of_the_upper_face": [{"element": "N", "depth_ang": 0.0, "moved_outwards_ang": -0.39, "moved_sideways_ang": 0.28, "neighbours_ang": "4 Ta at 2.171, 1 N at 2.585", "bader_charge_e": -1.56}, {"element": "N", "depth_ang": 0.11, "moved_outwards_ang": -0.04, "moved_sideways_ang": 0.0, "neighbours_ang": "4 Ta at 2.184", "bader_charge_e": -1.64}, {"element": "Ta", "depth_ang": 0.61, "moved_outwards_ang": 0.02, "moved_sideways_ang": 1.45, "neighbours_ang": "4 N at 2.171, 2 N at 2.308", "bader_charge_e": 2.06}, {"element": "Ta", "depth_ang": 0.65, "moved_outwards_ang": -0.02, "moved_sideways_ang": 0.04, "neighbours_ang": "4 N at 2.173, 2 N at 2.184", "bader_charge_e": 2.19}, {"element": "N", "depth_ang": 2.25, "moved_outwards_ang": -0.04, "moved_sideways_ang": 0.02, "neighbours_ang": "1 Ta at 2.005, 2 Ta at 2.144, 2 Ta at 2.175", "bader_charge_e": -1.64}], "outermost_atoms_of_the_lower_face": [{"element": "N", "depth_ang": 0.0, "moved_outwards_ang": 1.57, "moved_sideways_ang": 0.27, "neighbours_ang": "2 Ta at 2.103, 2 Ta at 2.138", "bader_charge_e": -1.65}, {"element": "Ta", "depth_ang": 0.27, "moved_outwards_ang": 0.28, "moved_sideways_ang": 1.46, "neighbours_ang": "4 N at 2.103", "bader_charge_e": 1.67}, {"element": "Ta", "depth_ang": 0.78, "moved_outwards_ang": -0.22, "moved_sideways_ang": 0.15, "neighbours_ang": "2 N at 2.138, 2 N at 2.198", "bader_charge_e": 1.32}, {"element": "N", "depth_ang": 0.8, "moved_outwards_ang": 0.31, "moved_sideways_ang": 0.01, "neighbours_ang": "4 Ta at 2.198, 1 Ta at 2.219", "bader_charge_e": -1.75}], "structure": {"cell_ang": [[2.909, 0.0, 0.0], [0.0, 9.008, 0.0], [0.0, 0.0, 26.5]], "atoms_ang": ["Ta 1.461 4.504 5.969", "Ta -1.449 1.648 6.475", "Ta -1.449 -1.648 6.475", "N 0.006 0.000 6.500", "N 0.006 3.010 5.700", "N 0.006 5.999 5.700", "Ta 0.003 9.009 8.719", "Ta -1.454 6.051 8.893", "Ta -1.454 2.958 8.893", "N 0.000 4.504 9.355", "N 0.001 7.270 9.894", "N 0.001 10.747 9.894", "Ta 0.000 13.513 11.451", "Ta -1.455 10.510 11.451", "Ta -1.455 7.507 11.451", "N 0.000 9.009 12.011", "N 0.000 11.745 12.471", "N 0.000 15.280 12.471", "Ta 0.000 18.017 14.051", "Ta -1.455 15.014 14.051", "Ta -1.455 12.011 14.051", "N 0.000 13.513 14.611", "N 0.000 16.249 15.072", "N 0.000 19.784 15.072", "Ta 0.000 22.521 16.654", "Ta -1.455 19.532 16.663", "Ta -1.455 16.502 16.663", "N 0.000 18.017 17.482", "N 0.000 20.773 17.634", "N 0.000 24.270 17.634", "Ta 1.454 27.025 19.274", "Ta -1.455 24.060 19.238", "Ta -1.455 20.983 19.238", "N -0.001 22.521 19.773", "N -0.001 25.536 19.888", "N -0.001 28.515 19.888"]}}, "notes_on_the_results": {"doubts": ["From either of two starts, a single point for PBEsol's value kept under half the moments of the state that it repeats, so it may be another magnetic state's.", "From either of two starts, a single point for RPBE's value kept under half the moments of the state that it repeats, so it may be another magnetic state's.", "The clean slab's relaxation reaches its held middle, whose bonds changed by up to 2.7% and whose forces reach 0.8 eV/Å. So a thicker slab may give a lower work.", "r²SCAN gave the host's atoms at the faces moments of up to 0.45 μB, though the crystal isn't a magnet. It tends to overstate metals' magnetism.", "Even in the plane's own cell, the clean faces are a reconstruction that the search found, and which may need heat to form. Relaxed as they were cut, their work without spin is 0.86 J/m², or 17%, higher."]}, "run_times": ["r²SCAN relaxation of the crystal, in VASP (6 atoms): 400 s on 32 vCPUs (Intel Xeon).", "a search of cuts and their faces on the learned potential PET-MAD (36 atoms): 597 s on 16 vCPUs (AMD EPYC).", "r²SCAN relaxation of a slab, in VASP, 6 runs (36 atoms): 1,506 to 4,828 s each on 32 vCPUs (AMD EPYC, Intel Xeon).", "r²SCAN trial of moments, in VASP (36 atoms): 1,276 s on 32 vCPUs (AMD EPYC).", "r²SCAN relaxation of a slab, from a shake, in VASP (36 atoms): 2,175 s on 32 vCPUs (Intel Xeon).", "r²SCAN single point of a slab, in VASP, 5 runs (36 atoms): 590 to 4,261 s each on 32 vCPUs (AMD EPYC, Intel Xeon).", "r²SCAN single point of the closed cell, in VASP (36 atoms): 702 s on 32 vCPUs (Intel Xeon).", "r²SCAN single point of a partly opened cut, in VASP, 11 runs (36 atoms): 711 to 3,628 s each on 32 vCPUs (AMD EPYC, Intel Xeon).", "PBEsol relaxation of the crystal, in VASP (6 atoms): 101 s on 32 vCPUs (AMD EPYC).", "PBEsol single point of the closed cell, in VASP (36 atoms): 472 s on 32 vCPUs (Intel Xeon).", "PBEsol single point of a slab, in VASP, 3 runs (36 atoms): 1,258 to 3,932 s each on 32 vCPUs (AMD EPYC, Intel Xeon).", "PBEsol single point of a partly opened cut, in VASP (36 atoms): 551 s on 32 vCPUs (AMD EPYC).", "RPBE relaxation of the crystal, in VASP (6 atoms): 130 s on 32 vCPUs (AMD EPYC).", "RPBE single point of the closed cell, in VASP (36 atoms): 451 s on 32 vCPUs (AMD EPYC).", "RPBE single point of a slab, in VASP, 3 runs (36 atoms): 843 to 4,920 s each on 32 vCPUs (AMD EPYC, Intel Xeon).", "RPBE single point of a partly opened cut, in VASP (36 atoms): 754 s on 32 vCPUs (AMD EPYC).", "r²SCAN+rVV10 single point of the closed cell, in VASP (36 atoms): 755 s on 32 vCPUs (Intel Xeon).", "r²SCAN+rVV10 single point of a slab, in VASP, 2 runs (36 atoms): 1,988 to 2,827 s each on 32 vCPUs (AMD EPYC, Intel Xeon).", "r²SCAN+rVV10 single point of a partly opened cut, in VASP (36 atoms): 1,018 s on 32 vCPUs (AMD EPYC).", "r²SCAN phonons and stiffness of the unstrained crystal, in VASP (36 atoms): 3,948 s on 32 vCPUs (Intel Xeon)."]}